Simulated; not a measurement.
{"formula": "Ba6ZrO8", "space_group": "Fm-3m", "property": "surface energy and band edges", "of": {"face": "(1 1 0)", "termination": "half a plane of Ba, with 2 O at 0.38 Å beneath it as cut"}, "method": {"name": "r²SCAN on a slab, with HSE06 for the band edges that are marked so", "program": "dft", "known_error": "In our tests on ten faces, ionisation energies were on average 0.4 eV off in HSE06 and 0.8 in r²SCAN, and up to 1.1 and 1.7 too low (MgO), and seven faces' affinities 0.3 and 0.4 eV off on average, and up to 0.9 and 1.2; the surface energy is untested."}, "notes": ["The band edges are the crystal's own, and leave out the face's states in the gap.", "The cut leaves half of one plane on each side, and a face that ends in a whole plane can have very different values.", "The cut breaks 19.5 Ba–O (2.69 to 2.75 Å) bonds per nm², for the two new faces together.", "The slab is bare and stoichiometric. A learned potential (PET-OMat) chose its cut and starting positions, from which r²SCAN relaxed it, with its middle held. A reconstruction may have been missed.", "The remaining notes are on the crystal's structure and ground state.", "The gap in r²SCAN is typically 20 to 30% too narrow, by our tests."], "caution": "Some of these results are doubtful; see the notes after them.", "values": {"surface_energy_J_per_m2": 0.71, "ionisation_energy_eV": 2.98, "electron_affinity_eV": -0.04, "ionisation_energy_hse06_eV": 3.56, "electron_affinity_hse06_eV": -0.44, "gap_at_face_eV": 2.11, "empty_surface_states_below_conduction_bottom_eV": 0.91, "tensile_surface_stress_averaged_over_directions_N_per_m": 0.1, "outer_atoms_move_out_from_slab_middle_A": {"Ba": -0.18}}, "structure": {"cell": {"a": 10.775}, "sites": [["Ba", "24d", 0, 0.25, 0.25], ["Zr", "4a", 0, 0, 0], ["O", "8c", 0.25, 0.25, 0.25], ["O", "24e", 0.2005, 0, 0]], "relaxed_in": "r²SCAN", "starting_structure": "a calculated one from the Materials Project", "slab": {"atoms": 75, "thickness_A": 19.0, "surface_cell": {"a": 7.62, "b": 10.77, "gamma": 90.0}}}, "ground_state": {"method": "r²SCAN", "program": "dft", "energy_above_hull_meV_per_atom": 57, "magnetic_order": "none"}, "notes_on_the_results": {"notes": ["The lowest of the face's empty states lies only 0.87 eV under the vacuum level, and so may reach well outside the face."]}, "run_times": {"this_property": ["The learned potential PET-OMat, first guess at the structure, which DFT may not use (15 atoms): 12 s on 4 vCPUs (Intel Xeon).", "The learned potential PET-OMat, screening and relaxations of candidate slabs, 3 runs (at most 128 atoms): from 68 s (1 face) to 3.0 min (9 faces) on 16 vCPUs, summing to 5.9 min.", "r²SCAN single point, 7 runs: from 19 s (15 atoms, 42 k-points) to 80 s (45 atoms, 6 k-points, cell with vacuum) on 4 vCPUs, summing to 5.8 min.", "r²SCAN single point, 3 runs (6 k-points, cell with vacuum): from 28 s (60 atoms) to 50 s (90 atoms) on 16 vCPUs (AMD EPYC), summing to 1.8 min.", "r²SCAN single point, 3 runs: from 11 s (15 atoms, 45 k-points) to 26 s (30 atoms, 24 k-points) on 4 vCPUs (Intel Xeon 6975P-C), summing to 53 s.", "r²SCAN relaxation in a fixed cell (30 atoms, 9 k-points, cell with vacuum, 6 steps): 43 s on 4 vCPUs (Intel Xeon 6975P-C).", "r²SCAN relaxation in a fixed cell, 5 runs (cell with vacuum): from 24 s (45 atoms, 9 k-points, 7 steps) to 93 s (90 atoms, 6 k-points, 7 steps) on 16 vCPUs (AMD EPYC), summing to 4.1 min.", "r²SCAN single point with band energies, 3 runs (cell with vacuum): from 26 s (45 atoms, 9 k-points, bands at 10 k-points) to 2.0 min (90 atoms, 6 k-points, bands at 14 k-points) on 16 vCPUs (AMD EPYC), summing to 3.9 min.", "r²SCAN single point with band energies, 2 runs (15 atoms, bands at 1 k-point): 7 s (16 k-points) and 8 s (3×3×3 k-mesh) on 4 vCPUs (AMD EPYC).", "HSE06 single point (15 atoms, 16 k-points): 9 s on 16 vCPUs (AMD EPYC).", "HSE06 single point, 3 runs (cell with vacuum): from 25 s (30 atoms, 4 k-points) to 73 s (45 atoms, 4 k-points) on 16 vCPUs (AMD EPYC), summing to 2.7 min.", "Together these used 5.5 vCPU-hours.", "These runs were for 3 cuts of its faces together."]}}